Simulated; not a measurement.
{"formula": "ScPO4", "space_group": "Cmcm", "property": "effective masses", "method": {"name": "r²SCAN without spin–orbit coupling or phonons, as the bare bands' conductivity masses, averaged over each edge's carriers at 300 K", "program": "The DFT code and BoltzTraP2 26.3.1", "known_error": "In our tests against HSE06 with spin–orbit coupling, r²SCAN's mean masses were 8% off for the electrons of 12 semiconductors and 13% off for the holes of nine, which were mostly too light."}, "notes": ["A carrier's mass is the harmonic mean over directions.", "The distance to the next band is the least at one k-point, among the states within 0.1 eV of the edge.", "Coordinates of k are in the reciprocal axes of the conventional cell.", "The remaining notes are on the crystal's structure and ground state.", "The gap in r²SCAN is typically 20 to 30% too narrow, by our tests."], "structure": {"cell": {"a": 5.293, "b": 8, "c": 6.678}, "sites": [["Sc", "4a", 0, 0, 0], ["P", "4c", 0, 0.3526, 0.25], ["O", "8f", 0, 0.2487, 0.0604], ["O", "8g", 0.241, 0.4661, 0.25]], "relaxed_in": "r²SCAN", "starting_structure": "a calculated one from the Open Quantum Materials Database"}, "values": {"electron_mass_mₑ": 1.5, "electron_masses_by_direction_mₑ": {"along c": 1.0, "along a": 1.5, "along b": 2.5}, "electron_density_of_states_mass_mₑ": 1.5, "effective_density_of_conduction_states_at_300_K_per_cm3": 4.5e+19, "conduction_bottom_at": "zone-boundary point k = (0, 1, 0)", "distance_to_the_next_conduction_band_eV": 0.84, "hole_mass_mₑ": 2.1, "hole_masses_by_direction_mₑ": {"along a": 1.1, "along b": 2.0, "along c": 45}, "hole_density_of_states_mass_mₑ": 5.6, "effective_density_of_valence_states_at_300_K_per_cm3": 3.4e+20, "valence_top_at": "zone-boundary point k = (0, 0, 0.5)", "distance_to_the_next_valence_band_eV": 0.0}, "ground_state": {"method": "r²SCAN", "program": "dft", "energy_above_hull_meV_per_atom": 61, "magnetic_order": "none"}, "notes_on_the_results": {"notes": ["Two bands meet at the valence top, to within 5 meV.", "The remaining notes are on the crystal's structure and ground state.", "The crystal lies 61 meV per atom above another structure of this formula, a measured one (COD 9001949) in space group I4_1/amd."]}, "run_times": {"this_property": ["r²SCAN single point with band energies, 2 runs (12 atoms, 60 k-points): 8 s (bands at 1 k-point) and 25 s (bands at 82 k-points) on 4 vCPUs (Intel Xeon).", "r²SCAN single point with band energies, 4 runs (12 atoms, 60 k-points): from 9 s (bands at 250 k-points) to 20 s (bands at 320 k-points) on 16 vCPUs (Intel Xeon), summing to 52 s.", "BoltzTraP2, band interpolation and Boltzmann transport (12 atoms, 4 bands, 544 irreducible k-points): 6 s on 4 vCPUs (AMD EPYC).", "Together these used 16 vCPU-minutes."]}}